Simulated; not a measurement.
{"formula": "Pt3Sb2S2", "space_group": "I2_13", "property": "relaxed structure and formation energy", "method": {"name": "r²SCAN", "program": "our DFT code", "known_error": "On compounds other than oxides and halides in our tests, it missed measured formation enthalpies by 0.06 eV per atom and volumes by 1.6% on average. Its competing phases and elements may have used any of our builds. Put on one zero, their energies agreed within 0.13 meV per atom in nine of ten, but about one magnetic run in fifty ended in another state."}, "notes": ["A learned potential took the relaxation's first steps, and DFT finished it. No distortion of lower symmetry was looked for, except any that an order of spins or orbitals brings, so the crystal may be unstable against one.", "The values with spin–orbit coupling rest on a further run, with no atom moved. All the others leave it out. In our tests on six compounds, our DFT code and VASP differed by 0.01 eV per atom on average in the coupling's effect on the formation energy.", "The hull is built from a list of measured and predicted phases of these elements, in the same method. Most of those were relaxed by a learned potential and then loosely by DFT, which in a few left the potential's cell as it was.", "In our tests the cohesive energies of 22 transition metals missed by 0.4 eV per atom on average, and a compound carries its elements' errors in proportion.", "The states at the Fermi level are averaged over about 0.1 eV.", "The formation energy is relative to fcc Pt, rhombohedral Sb and orthorhombic S₈.", "Our list of phases has no other structure of this formula, so none was compared."], "values": {"formation_energy_eV_per_atom": -0.381, "energy_above_hull_meV_per_atom": 158, "cohesive_energy_eV_per_atom": 4.39, "band_gap_eV": 0.0, "states_at_fermi_level_per_eV_per_atom": 0.2, "unenhanced_sommerfeld_coefficient_mJ_per_K2_per_mol_of_atoms": 0.47, "density_g_per_cm3": 10.3, "volume_Å3_per_atom": 20.57, "magnetic_order": "none", "formation_energy_with_spin_orbit_eV_per_atom": -0.352, "band_gap_with_spin_orbit_eV": 0.0, "states_at_fermi_level_with_spin_orbit_per_eV_per_atom": 0.21, "dimensions_of_bonding": 3, "is_polar": false, "nearest_neighbours_Å": {"Pt–S": 2.34, "Pt–Sb": 2.69}, "neighbours": {"Pt": "2 S at 2.34 Å (171° apart) and 4 Sb (2 at 2.69 and 2 at 3.08 Å)", "Sb": "6 Pt (3 at 2.69 and 3 at 3.08 Å)", "S": "3 Pt at 2.34 Å"}, "shortest_distances_of_other_pairs_Å": {"Pt–Pt": 3.29, "Sb–Sb": 3.92}, "lowest_mixture_of_other_formulas": [{"formula": "PtS", "space_group": "P4_2/mmc", "share_of_atoms": 0.571, "formation_energy_eV_per_atom": -0.546, "structure_is_from": "the Materials Project"}, {"formula": "PtSb2", "space_group": "Pa-3", "share_of_atoms": 0.429, "formation_energy_eV_per_atom": -0.53, "structure_is_from": "the Materials Project"}], "energy_above_that_mixture_meV_per_atom": 158}, "structure": {"cell": {"a": 8.32}, "sites": [["Pt", "12b", 0.3014, 0, 0.25], ["Sb", "8a", 0.0152, 0.0152, 0.0152], ["S", "8a", 0.2785, 0.2785, 0.2785]], "relaxed_in": "r²SCAN", "before_relaxation": {"source": "a guess, made by putting other elements into another crystal's structure, and relaxing or resizing it with learned potentials", "space_group": "I2_13", "cell": {"a": 8.318}, "sites": [["Pt", "12b", 0.3059, 0, 0.25], ["Sb", "8a", 0.0222, 0.0222, 0.0222], ["S", "8a", 0.2795, 0.2795, 0.2795]]}}, "notes_on_the_results": {"notes": ["No lower state came from starting with parallel spins.", "Its electrons could fill whole bands, but these overlap the next by at least 1.04 eV."]}, "run_times": {"relaxation_and_ground_state": ["The learned potential PET-MAD, first guess at the structure, which DFT may not use (14 atoms): 6 s on 4 vCPUs (Intel Xeon).", "Our DFT code, r²SCAN single point, 5 runs (14 atoms): from 15 s (5×5×5 k-mesh, light settings) to 31 s (7×7×7 k-mesh) on 4 vCPUs (Intel Xeon), summing to 2.0 min.", "Our DFT code, r²SCAN relaxation (14 atoms, 5×5×5 k-mesh, 6 steps): 15 s on 16 vCPUs (Intel Xeon).", "Our DFT code, r²SCAN single point with band energies (14 atoms, 6×6×6 k-mesh, bands at 59 k-points): 21 s on 16 vCPUs (Intel Xeon).", "Our DFT code, r²SCAN single point with density of states (14 atoms, 4×4×4 k-mesh, 8×8×8 k-mesh for the density of states): 29 s on 4 vCPUs (Intel Xeon).", "Our DFT code, r²SCAN+SOC single point with density of states (14 atoms, 4×4×4 k-mesh, 8×8×8 k-mesh for the density of states): 30 s on 16 vCPUs (Intel Xeon).", "Together these used 28 vCPU-minutes."]}}